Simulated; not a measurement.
{"formula": "Ni3Al2B2", "space_group": "Cmmm", "property": "optical response and colour of a metal", "method": {"name": "r²SCAN", "program": "dft", "known_error": "In our tests on 21 metals, its reflectance near 633 nm missed the measured one by 4 percentage points in the median, but by 19 to 28 in copper, TiN and AuAl₂, and in an earlier test by 38 in VN."}, "notes": ["The spectrum is that of independent particles, without local fields or spin–orbit coupling. The free electrons' damping isn't calculated, but taken as 0.1 eV. The transitions between bands are smeared by 0.1 eV, and their lifetimes, which would smooth peaks and dips, are left out.", "A reflectance is a flat surface's at normal incidence, and the colour is that of its mirror reflection in daylight. They and ε are means over polarisations. The film is free-standing and has that mean ε, and the sunlight is AM1.5G. The sphere is far smaller than the wavelength, and a value for a range is a mean over photon energy. The dip is the lowest clear local minimum from 390 to 750 nm, and its place is only rough.", "The lowest plasmon is taken as the first energy at which ε₁ rises through zero with an ε₂ under 2, or under 5 if that zero is sharp. The strongest peak of energy loss can lie far higher. Over 8 eV ε₁ often grazes zero, so the plasmon can be many eV wide, and another zero could have counted. Its energy hasn't been tested against measurement."], "values": {"unscreened_plasma_energy_of_free_electrons_eV": 4.98, "least_unscreened_plasma_energy_over_polarisations_eV": 4.5, "polarisation_of_plasmon_and_onset": "along a", "lowest_plasmon_eV": 21.23, "interband_onset_eV": null, "reflectance_percent": {"450 nm": 44, "550 nm": 43, "633 nm": 40, "650 nm": 41}, "permittivity_at_633_nm": {"ε1": 3.0, "ε2": 11}, "dip_in_reflectance": {"wavelength_nm": 620, "reflectance_percent": 40}, "interband_ε2": {"0.5 eV": 24, "0.75 eV": 26, "1 eV": 20, "1.25 eV": 18, "1.5 eV": 16, "2 eV": 11, "3 eV": 12, "5 eV": 10}, "colour_CIELAB": {"L*": 71, "a*": -3, "b*": -2, "C*": 3}, "sunlight_absorbed_by_an_opaque_piece_percent": 47, "daylight_through_a_10_nm_film_percent": 33, "width_of_hyperbolic_range_eV": 0.0, "absorption_of_a_small_sphere_in_water_um2_per_um3": {"400 to 700 nm": 17, "700 to 1350 nm": 8.2}, "mean_interband_ε2_from_800_to_2500_nm": 21}, "structure": {"cell": {"a": 2.937, "b": 16.781, "c": 2.809}, "sites": [["Ni", "2a", 0, 0, 0], ["Ni", "4i", 0, 0.1806, 0], ["Al", "4j", 0, 0.4165, 0.5], ["B", "4j", 0, 0.2778, 0.5]], "relaxed_in": "r²SCAN", "starting_structure": "a calculated one from the Alexandria database"}, "ground_state": {"method": "r²SCAN", "program": "dft", "energy_above_hull_meV_per_atom": 82, "magnetic_order": "none"}, "notes_on_the_results": {"notes": ["The free electrons' plasma energy is 4.98 eV (5.3 along a, 4.5 along b and 5.1 along c). The plasmon is given for light polarised along a, where the crystal conducts best. That polarisation's ε₁ first rises through zero at 1.48 eV, but with an ε₂ of 14 that is too damped to count as a plasmon. The lowest zero that is sharp, or has little loss, is the plasmon at 21.23 eV.", "Up to 8 eV, the mean ε₂ of the transitions between bands has local peaks of 14 at 2.4 eV and 11 at 5.6 eV. For light polarised along a, the ε₂ of the transitions between bands is already over 1 at 0.3 eV, the lowest energy that is looked at, so no onset is given. A clear window, in which it stays under 1 just above the plasmon, is looked for only where the plasmon lies under 5 eV.", "At 633 nm, by axis, ε is 4.6 + 11i along a, 4.9 + 9.8i along b and −0.56 + 11i along c. Depending on the polarisation, it reflects 39% along a, 36% along b and 45% along c, a contrast of 9 points.", "Between 0.5 and 5 eV, a small sphere of it in water absorbs with its most prominent peak at 1.85 eV, where its cross-section for each volume is 15 μm² per μm³ and ε is −3.2 + 12i for the polarisation that absorbs most. By 5 eV that cross-section has risen further, to 35. The sphere's plasmon needs ε₁ near −3.5 and a small ε₂.", "From 5.67 eV to 6.55 eV, ε₁ is negative for one polarisation and positive for another, and that is the widest of several such stretches. But to count as hyperbolic it has to be larger in size than ε₂ in both, and no such range is 0.05 eV wide. Within that stretch it comes nearest at 5.82 eV, where ε is 1.6 + 10i along a, 1.0 + 9.5i along b and −2.0 + 13i along c."]}, "run_times": {"this_property": ["r²SCAN single point with independent-particle optics (7 atoms, 880 k-points, 440-point k-mesh for the optics, 74 bands, k·p interpolation between the k-points): 66 s on 4 vCPUs (Intel Xeon)."]}}